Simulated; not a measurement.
{"formula": "BaCa2(PO4)2", "space_group": "R-3", "property": "Bader charges", "method": {"name": "r²SCAN, with Bader's analysis of the density", "program": "our DFT code", "known_error": "In our tests on over 100 crystals, our DFT code's and VASP's mean charges of an element differed by 0.01 e in the median, and by about 0.3 e at most, in perchlorates, where our DFT code's match a calculation with all the electrons."}, "notes": ["A Bader charge is not an oxidation state: in a salt it's usually smaller, and in an alloy it also counts how the atoms share the space.", "Our own script averages the atoms' charges, and gives any maximum of the density on a bond between two like atoms of a non-metal or metalloid to those atoms.", "The remaining notes are on the crystal's structure and ground state.", "The gap in r²SCAN is typically 20 to 30% too narrow, by our tests."], "structure": {"cell": {"a": 5.35, "c": 19.74}, "sites": [["Ba", "3a", 0, 0, 0], ["Ca", "6c", 0, 0, 0.2046], ["P", "6c", 0, 0, 0.4114], ["O", "6c", 0, 0, 0.3336], ["O", "18f", 0.0281, 0.4472, 0.2284]], "relaxed_in": "r²SCAN", "starting_structure": "a calculated one from the Open Quantum Materials Database"}, "values": {"mean_charges_e": {"Ba": 1.64, "Ca": 1.66, "P": 3.85, "O": -1.58}, "mean_basin_volumes_Å3": {"Ba": 21.4, "Ca": 12.0, "P": 2.8, "O": 14.0}}, "ground_state": {"method": "r²SCAN", "program": "our DFT code", "energy_above_hull_meV_per_atom": 40, "magnetic_order": "none"}, "run_times": {"this_property": ["Our DFT code, r²SCAN single point with Bader charges (13 atoms, 245 k-points): 14 s on 4 vCPUs (AMD EPYC)."]}}